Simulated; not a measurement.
{"property": "formation energy and charge levels of a defect in a 2D semiconductor or insulator", "host": "monolayer HfSe₂ (1T)", "formula": "HfSe2", "defect": "Mo on a site of Hf beside a vacancy on a site of Se", "symbol": "Mo_Hf–v_Se", "series": ["Atoms on a site of Hf, beside a vacancy on a site of Se, in monolayer HfSe₂, with what is put in changing", "Monolayers with Mo on the site of a cation beside a vacancy on the site of an anion, with the host changing"], "method": "Plane-wave PAW DFT in our DFT code, on a free-standing monolayer that repeats only in its plane, with no symmetry and no vibrations. r²SCAN+rVV10 made 95 rough relaxations in a cell of 36 sites at one k-point, from different sites, remade bonds, random moves and net spins, and from the lowest neutral shapes among 120 relaxations in a learned potential. The search had no starts from the learned potential PET-MAD. In 3,051 other cases its starts gave a neutral form over 0.1 eV (4% of a typical gap) below the other first starts' in 1.0%, and such a form of another defect in 2.4%. That test covered only neutral states. r²SCAN+rVV10 relaxed the lowest few at each charge in the main cell of 108 sites at Γ, and HSE06, which has no dispersion here, relaxed the lowest few of those, and each charge's shape at the next. r²SCAN+rVV10 also tried HSE06's lowest. rev-vdW-DF2 relaxed only r²SCAN+rVV10's lowest, or failing that HSE06's. Each of these three functionals has its own lattice, which is held. Forces were brought under 0.025 eV/Å. The charges from −2 to +2 were tried. The screened hybrid is a single point on HSE06's structure. It is r²SCAN with a share of exact exchange that follows the sheet's calculated screening, from 8% at short range to 100% at long range. Spin–orbit coupling is only in the values that name it, which are single points with any moment along the normal. Each listed charge's lowest state in the main cell was tested by our DFT code's search for lower electronic states. A charged cell is corrected to a lone defect by our own form of the dielectric-slab correction (after Komsa and others, Phys. Rev. X 4, 031044), with r²SCAN+rVV10's static polarisabilities and the far atoms' potentials.", "lab_check_and_known_error": "This kind missed its lab check for levels, sites and ionisation energies, and passed it for the type of doping. The levels were measured by tunnelling in Mo and W dichalcogenides on substrates, while these sheets are free, and are themselves uncertain by 0.1 to 0.35 eV. With spin–orbit shifts added, HSE06's one-electron levels missed 21 measured depths by 0.30 eV on average (14% of the gap, against a mark of 10%), mostly by being shallower, and ordered 87% of clearly different pairs rightly. Its charge transition levels missed 12 by 0.29 eV (15%), the screened hybrid's by 0.27 (14%), and both ordered only 55% rightly. HSE06 had the measured type of doping in 24 of 26 cases, and the site, shape or spin in 10 of 14, some of them measured on thicker crystals, and two hosts' ionisation energies missed by 3% on average. Before doubtful measurements were set aside those were 25 of 29, 10 of 15 and, for three hosts, 6%. No formation energy was checked against a measurement. In r²SCAN+rVV10, and mostly in Mo and W dichalcogenides, a cell about twice as large moved formation energies and levels by 0.02 eV on average (under 1% of the mean energy or gap), though a shallow carrier's can move by 0.2. In that functional VASP repeated 49 formation energies to 0.02 eV on average (0.7% of their mean size), and 99 levels to under 0.01 eV (0.3% of the gap). In 59 cases from across this kind, a search with three times the starts found an HSE06 state that was over 0.1 eV lower (4% of a typical gap) at 10 of 195 charges, by up to 0.85 eV, though at none in a Mo or W dichalcogenide.", "definitions": "A defect counts as named while its guests stay near their sites and no other atom leaves its own by most of a bond. Other defects of the same atoms, such as swaps, weren't searched in full. Charge transition levels are thermodynamic, between the lowest shapes and spins found at each charge, and include the weakly screened energy of charging a sheet in vacuum. Of the band gaps, only the screened hybrid's and G₀W₀'s have that energy too, so a level just beyond another method's edge (a negative depth) can be inside a free sheet's gap. The screened hybrid's depths can be a few tenths of an eV too large, as its gap is mostly wider than G₀W₀'s and lacks spin–orbit coupling. A substrate or a dielectric would narrow the gap, and make donors and acceptors shallower. A carrier spreads over the cell if its mean weight on the outer half of the atoms is over 60% of that on all. A charge that is only such a carrier isn't counted, and a method that doesn't hold a charge has no value for its levels. A defect that is positive at mid-gap acts as a donor, and one that is negative as an acceptor, while a neutral one may still be a deep trap. There two charges are given where a level lies within 0.1 eV, and a neutral defect's spread carrier counts as given up. The screening length is 2π times the in-plane polarisability. One-electron levels are Kohn–Sham eigenvalues above that method's valence band, aligned by the far atoms with no charge correction. They're among the ten bands on either side of the last filled one, less those that spread over the cell. Without spin or spin–orbit coupling each holds two electrons. HSE06's solid reservoirs have r²SCAN+rVV10's cells, which are scaled to its own minimum unless they hold layers, chains or molecules. In a limit that is rich in one of the host's elements, the monolayer sets the other's, and no further compound is considered. A method in which the monolayer is unstable against its elements has no such limits. Heights count from the bent sheet, and nearest atoms are in Å from the defect's middle, with z along the normal. Moments are Hirshfeld's. A small v is a vacancy.", "notes": ["Mo_Hf–v_Se(0) is counted, in r²SCAN+rVV10 and the runs that start from it, with a net spin of 2 μB.", "Mo_Hf–v_Se(0) ended with other moments in rev-vdW-DF2 than it started with.", "Mo_Hf–v_Se(-2) fits the model of its charge poorly, so its correction is less sure."], "host_values": {"lattice_constants_Å": {"HSE06": [3.771], "r²SCAN+rVV10": [3.755], "rev-vdW-DF2": [3.75]}, "bonds_in_HSE06_Å": {"Hf–Se": [2.68]}, "band_gap_eV": {"HSE06": 1.36, "screened hybrid": 2.06, "r²SCAN+rVV10": 0.95, "rev-vdW-DF2": 0.57, "r²SCAN+rVV10 with spin–orbit coupling": 0.78, "G₀W₀ from r²SCAN, on HSE06's structure": 2.03}, "valence_band_from_the_vacuum_eV": {"HSE06": -6.14, "screened hybrid": -6.49, "r²SCAN+rVV10": -5.9, "rev-vdW-DF2": -5.69, "r²SCAN+rVV10 with spin–orbit coupling": -5.71}, "static_screening_length_in_r²SCAN+rVV10_Å": 133.8, "formation_energy_eV_per_formula_unit": {"HSE06": -4.65, "r²SCAN+rVV10": -4.4, "rev-vdW-DF2": -3.82}}, "formation_energy_when_neutral_eV": {"caution": "Some of these results are doubtful; see the notes after them.", "from bcc Mo, hcp Hf and solid Se (P3_121)": {"HSE06": 5.99, "r²SCAN+rVV10": 6.22, "rev-vdW-DF2": 5.64}, "on the two limits": "They are lower bounds, since a guest's own compounds with the host's elements may form first, which can raise them by several eV.", "Hf-rich, with Mo from bcc Mo": {"HSE06": 3.67, "r²SCAN+rVV10": 4.02, "rev-vdW-DF2": 3.73}, "Se-rich, with Mo from bcc Mo": {"HSE06": 1.34, "r²SCAN+rVV10": 1.82, "rev-vdW-DF2": 1.82}, "notes_on_the_results": {"caution": ["The defect overlaps its images, so this value depends on the cell's size. In r²SCAN+rVV10 it moves by +0.25 eV from Γ to the zone's boundary. In r²SCAN+rVV10 a carrier spreads over the cell, unlike in HSE06. At the charge 0, r²SCAN+rVV10 has another shape or spin than HSE06, and rev-vdW-DF2 starts from that."]}}, "energy_to_part_it_into_its_two_neutral_defects_eV": {"HSE06": 1.3, "r²SCAN+rVV10": 0.9, "rev-vdW-DF2": 0.59}, "charge_with_the_Fermi_level_at_mid_gap": {"HSE06": "+1", "screened hybrid": "+1", "r²SCAN+rVV10": "+1", "rev-vdW-DF2": "+1 or 0"}, "charges_stable_within_the_gap": {"HSE06": [1, 0], "screened hybrid": [2, 1, 0, -1]}, "charge_transition_levels": [{"transition": "(+2/+1)", "from_the_vacuum_eV": {"HSE06": -6.24, "screened hybrid": -6.26, "r²SCAN+rVV10": -6.14, "rev-vdW-DF2": -5.97, "r²SCAN+rVV10 with spin–orbit coupling": -6.12}, "above_the_valence_band_eV": {"HSE06": -0.1, "screened hybrid": 0.23, "r²SCAN+rVV10": -0.24, "rev-vdW-DF2": -0.27, "r²SCAN+rVV10 with spin–orbit coupling": -0.4}, "below_the_conduction_band_eV": {"HSE06": 1.46, "screened hybrid": 1.82, "r²SCAN+rVV10": 1.19, "rev-vdW-DF2": 0.84, "r²SCAN+rVV10 with spin–orbit coupling": 1.19}}, {"transition": "(+1/0)", "caution": "Some of these results are doubtful; see the notes after them.", "from_the_vacuum_eV": {"HSE06": -5.08, "screened hybrid": -5.11, "r²SCAN+rVV10": -5.14, "rev-vdW-DF2": -5.4, "r²SCAN+rVV10 with spin–orbit coupling": -5.13}, "above_the_valence_band_eV": {"HSE06": 1.06, "screened hybrid": 1.38, "r²SCAN+rVV10": 0.76, "rev-vdW-DF2": 0.29, "r²SCAN+rVV10 with spin–orbit coupling": 0.59}, "below_the_conduction_band_eV": {"HSE06": 0.3, "screened hybrid": 0.68, "r²SCAN+rVV10": 0.2, "rev-vdW-DF2": 0.27, "r²SCAN+rVV10 with spin–orbit coupling": 0.19}, "notes_on_the_results": {"caution": ["In r²SCAN+rVV10 and r²SCAN+rVV10 with spin–orbit coupling a carrier spreads over the cell, unlike in HSE06. At the charge 0, r²SCAN+rVV10 has another shape or spin than HSE06, and rev-vdW-DF2 starts from that."]}}, {"transition": "(0/-1)", "caution": "Some of these results are doubtful; see the notes after them.", "from_the_vacuum_eV": {"HSE06": -4.63, "screened hybrid": -4.66, "r²SCAN+rVV10": -4.75, "rev-vdW-DF2": -5.05, "r²SCAN+rVV10 with spin–orbit coupling": -4.74}, "above_the_valence_band_eV": {"HSE06": 1.51, "screened hybrid": 1.84, "r²SCAN+rVV10": 1.15, "rev-vdW-DF2": 0.64, "r²SCAN+rVV10 with spin–orbit coupling": 0.97}, "below_the_conduction_band_eV": {"HSE06": -0.15, "screened hybrid": 0.22, "r²SCAN+rVV10": -0.2, "rev-vdW-DF2": -0.08, "r²SCAN+rVV10 with spin–orbit coupling": -0.19}, "notes_on_the_results": {"caution": ["In r²SCAN+rVV10 and r²SCAN+rVV10 with spin–orbit coupling a carrier spreads over the cell, unlike in HSE06. At the charge 0, r²SCAN+rVV10 has another shape or spin than HSE06, and rev-vdW-DF2 starts from that."]}}, {"transition": "(-1/-2)", "caution": "Some of these results are doubtful; see the notes after them.", "from_the_vacuum_eV": {"HSE06": -4.23, "screened hybrid": -4.26, "r²SCAN+rVV10": -4.37, "rev-vdW-DF2": -4.67, "r²SCAN+rVV10 with spin–orbit coupling": -4.36}, "above_the_valence_band_eV": {"HSE06": 1.91, "screened hybrid": 2.23, "r²SCAN+rVV10": 1.53, "rev-vdW-DF2": 1.02, "r²SCAN+rVV10 with spin–orbit coupling": 1.36}, "below_the_conduction_band_eV": {"HSE06": -0.54, "screened hybrid": -0.18, "r²SCAN+rVV10": -0.58, "rev-vdW-DF2": -0.45, "r²SCAN+rVV10 with spin–orbit coupling": -0.58}, "notes_on_the_results": {"caution": ["At the charge -2 the carrier is lower when spread over the cell in r²SCAN+rVV10, where a higher state that holds it is counted."]}}], "agreement_of_the_methods": "HSE06, r²SCAN+rVV10 and rev-vdW-DF2 agree on the sign of the formation energy from the elements, and span 0.58 eV, or 9% of the largest. HSE06, screened hybrid, r²SCAN+rVV10 and rev-vdW-DF2 agree on its charge at mid-gap, though a level lies close to there. From the vacuum, the 4 functionals' (+2/+1) levels span 0.29 eV, or 21% of HSE06's gap. From the vacuum, the 4 functionals' (+1/0) levels span 0.32 eV, or 23% of HSE06's gap. From the vacuum, the 4 functionals' (0/-1) levels span 0.42 eV, or 31% of HSE06's gap. From the vacuum, the 4 functionals' (-1/-2) levels span 0.44 eV, or 32% of HSE06's gap.", "states": [{"charge": 2, "method": "HSE06", "net_spin_μB": 2, "structure": "One Mo lies 0.27 Å along the normal and 0.42 Å sideways from a site of Hf, with 5 Se at 2.38, 2.49, 2.53, 2.60 and 2.62 Å and 4 Hf at 3.48, 3.55, 3.74 and 3.82 Å. A site of Se is empty, and around it Hf–Hf is 4.32 Å, against 3.77 Å in the perfect sheet. The two sites are 2.68 Å apart. The sheet bends by 0.2 Å across the cell.", "largest_moments_μB": ["Mo 1.62", "Hf 0.07", "Se 0.06", "Se 0.06"], "Bader_charges_e": ["Mo +1.24"], "one_electron_levels_in_the_gap_eV": {"HSE06": ["0.95: up, empty, 44% on Se, 36% on Mo, 20% on Hf"], "r²SCAN+rVV10 with spin–orbit coupling": ["0.32: empty"]}, "charge_correction_eV": 1.75, "nearest_atoms": ["Mo -0.01 -1.30 -0.36", "Se 0.02 -3.24 -1.74", "Se -1.72 -1.86 1.36", "Se 1.72 0.20 -1.44", "Se 1.76 -1.96 1.42", "Se -1.76 0.16 -1.66", "Hf 2.17 2.56 -0.31", "Hf -2.14 2.51 -0.45", "Hf 1.93 -4.17 0.00", "Hf -1.94 -4.25 0.01", "Se -1.88 4.43 1.33", "Se -3.65 1.34 1.33", "Se 3.69 1.35 1.45", "Se 1.88 4.49 1.41", "Hf -3.73 -0.88 -0.20", "Hf 3.77 -0.90 -0.03", "Se 0.05 3.41 -1.65"]}, {"charge": 1, "method": "HSE06", "net_spin_μB": 3, "structure": "One Mo lies 0.14 Å along the normal and 0.32 Å sideways from a site of Hf, with 5 Se at 2.49, 2.60 (×3) and 2.62 Å and 4 Hf at 3.50 (×2) and 3.71 (×2) Å. A site of Se is empty, and around it Hf–Hf is 4.32 Å, against 3.77 Å in the perfect sheet. The two sites are 2.68 Å apart. The sheet bends by 0.2 Å across the cell.", "largest_moments_μB": ["Mo 2.30", "Se 0.09", "Hf 0.07", "Hf 0.07", "Se 0.06", "Se 0.06", "Se 0.06"], "Bader_charges_e": ["Mo +1.15"], "one_electron_levels_in_the_gap_eV": {"HSE06": [], "r²SCAN+rVV10 with spin–orbit coupling": []}, "charge_correction_eV": 0.44, "nearest_atoms": ["Mo 0.00 -1.25 -0.21", "Se 0.00 -3.26 -1.68", "Se 1.81 -2.00 1.49", "Se -1.81 -2.00 1.49", "Se 1.77 0.13 -1.56", "Se -1.77 0.13 -1.57", "Hf 2.16 2.47 -0.40", "Hf -2.16 2.47 -0.40", "Hf 1.87 -4.19 0.01", "Hf -1.87 -4.19 0.01", "Se 1.88 4.40 1.36", "Se -1.88 4.40 1.35", "Se -3.67 1.32 1.40", "Se 3.68 1.32 1.41", "Hf -3.69 -0.94 -0.07", "Hf 3.70 -0.94 -0.07", "Se 0.00 3.35 -1.66"]}, {"charge": 0, "method": "HSE06", "net_spin_μB": 4, "structure": "One Mo lies 0.10 Å along the normal and 0.10 Å sideways from a site of Hf, with 5 Se at 2.65 (×4) and 2.66 Å and 4 Hf at 3.59 (×2) and 3.66 (×2) Å. A site of Se is empty, and around it Hf–Hf is 4.17 Å, against 3.77 Å in the perfect sheet. The two sites are 2.68 Å apart. The sheet bends by 0.1 Å across the cell.", "largest_moments_μB": ["Mo 2.91", "Hf 0.11", "Hf 0.11", "Se 0.09", "Se 0.08", "Se 0.08", "Hf 0.08"], "Bader_charges_e": ["Mo +0.97"], "one_electron_levels_in_the_gap_eV": {"HSE06": ["0.74: up, filled, 39% on Se, 38% on Mo, 24% on Hf"], "r²SCAN+rVV10 with spin–orbit coupling": []}, "nearest_atoms": ["Mo 0.00 -1.14 -0.21", "Se 1.83 -2.07 1.47", "Se -1.83 -2.07 1.47", "Se 1.84 0.03 -1.70", "Se -1.84 0.03 -1.70", "Se 0.00 -3.32 -1.73", "Hf -2.08 2.29 -0.38", "Hf 2.08 2.29 -0.39", "Hf 1.83 -4.23 -0.08", "Hf -1.83 -4.23 -0.08", "Se 1.86 4.27 1.38", "Se -1.86 4.27 1.39", "Hf -3.66 -1.04 -0.10", "Hf 3.66 -1.04 -0.10", "Se 3.66 1.19 1.41", "Se -3.67 1.19 1.41", "Se 0.00 3.28 -1.69"], "next_states_found": [{"higher_by_eV": {"HSE06": 0.08}, "net_spin_μB": 2, "structure": "One Mo lies 0.14 Å along the normal and 0.33 Å sideways from a site of Hf, with 5 Se at 2.49, 2.59 (×2) and 2.62 (×2) Å and 4 Hf at 3.48 (×2) and 3.71 (×2) Å. A site of Se is empty, and around it Hf–Hf is 4.33 Å, against 3.77 Å in the perfect sheet. The two sites are 2.68 Å apart. The sheet bends by 0.1 Å across the cell."}]}, {"charge": -1, "method": "HSE06", "net_spin_μB": 1, "structure": "One Mo lies 0.05 Å along the normal and 0.61 Å sideways from a site of Hf, with 5 Se at 2.53, 2.55, 2.59, 2.62 and 2.77 Å and 4 Hf at 2.90, 3.21, 3.44 and 3.79 Å. A site of Se is empty, and around it Hf–Hf is 4.29 Å, against 3.77 Å in the perfect sheet. The two sites are 2.67 Å apart. The sheet bends by 0.1 Å across the cell.", "largest_moments_μB": ["Mo 0.94", "Hf -0.08"], "Bader_charges_e": ["Mo +0.78"], "one_electron_levels_in_the_gap_eV": {"HSE06": ["0.13: up, filled, 48% on Mo, 37% on Se, 15% on Hf", "0.26: up, filled, 40% on Mo, 37% on Se, 23% on Hf", "0.39: up, filled, 37% on Mo, 37% on Se, 26% on Hf", "0.54: down, filled, 40% on Mo, 30% on Hf, 30% on Se", "0.78: down, filled, 36% on Hf, 33% on Se, 30% on Mo"], "r²SCAN+rVV10 with spin–orbit coupling": ["0.05: filled", "0.14: filled", "0.23: filled", "0.43: filled", "0.54: filled"]}, "charge_correction_eV": 0.43, "nearest_atoms": ["Mo 0.08 -1.38 -0.10", "Se -1.74 0.19 -1.47", "Se 1.64 0.21 -1.47", "Se -0.14 -3.17 -1.88", "Se 1.79 -1.90 1.72", "Se -1.85 -1.90 1.55", "Hf 1.62 -3.84 -0.07", "Hf 2.08 2.56 -0.37", "Hf -2.21 2.55 -0.41", "Hf -1.81 -3.97 -0.06", "Hf 3.48 -0.86 0.02", "Hf -3.67 -0.83 -0.03", "Se -1.95 4.51 1.34", "Se 1.79 4.53 1.36", "Se -3.74 1.46 1.42", "Se 3.59 1.46 1.45", "Se -0.07 3.49 -1.66", "Se -0.08 -5.18 1.54"]}, {"charge": -2, "method": "HSE06", "net_spin_μB": 0, "structure": "One Mo lies 0.05 Å along the normal and 0.66 Å sideways from a site of Hf, with 5 Se at 2.53, 2.57 (×2) and 2.71 (×2) Å and 4 Hf at 2.95 (×2), 3.50 and 3.52 Å. Around a taken site of Hf, Se–Se has closed from 3.77 to 3.31 Å. A site of Se is empty, and around it Hf–Hf is 4.27 Å, against 3.77 Å in the perfect sheet. The two sites are 2.68 Å apart. Of the host's atoms, these have drawn together: Hf–Hf from 3.77 to 3.35 Å. The sheet bends by 0.2 Å across the cell.", "Bader_charges_e": ["Mo +0.63"], "one_electron_levels_in_the_gap_eV": {"HSE06": ["0.57: filled, 36% on Mo, 33% on Hf, 31% on Se", "0.70: filled, 41% on Mo, 31% on Se, 28% on Hf", "0.85: filled, 40% on Mo, 32% on Se, 28% on Hf"], "r²SCAN+rVV10 with spin–orbit coupling": ["0.35 (×2): filled", "0.52 (×2): filled", "0.59 (×2): filled"]}, "charge_correction_eV": 1.77, "nearest_atoms": ["Mo 0.00 -1.42 -0.09", "Se -1.66 0.21 -1.47", "Se 1.65 0.21 -1.48", "Se 0.00 -3.15 -1.93", "Se 1.77 -1.89 1.71", "Se -1.77 -1.89 1.71", "Hf 1.67 -3.83 -0.08", "Hf -1.68 -3.84 -0.08", "Hf -2.14 2.55 -0.42", "Hf 2.13 2.55 -0.42", "Hf 3.46 -0.84 0.05", "Hf -3.47 -0.84 0.05", "Se 3.63 1.50 1.44", "Se -3.64 1.50 1.44", "Se -1.87 4.54 1.32", "Se 1.86 4.54 1.32", "Se -0.01 3.53 -1.70", "Se 0.00 -5.17 1.53"]}], "lowest_neutral_shapes_of_the_search": [{"method": "r²SCAN+rVV10, roughly, in the small cell", "above_the_lowest_eV": 0.0, "net_spin_μB": 2, "structure": "One Mo lies 0.10 Å along the normal and 0.51 Å sideways from a site of Hf, with 5 Se at 2.49, 2.58 (×2) and 2.64 (×2) Å and 4 Hf at 3.19, 3.22, 3.66 and 3.69 Å. A site of Se is empty, and around it Hf–Hf is 4.28 Å, against 3.75 Å in the perfect sheet. The two sites are 2.67 Å apart."}, {"method": "r²SCAN+rVV10, roughly, in the small cell", "above_the_lowest_eV": 0.01, "net_spin_μB": 4, "structure": "One Mo lies 0.06 Å along the normal and 0.11 Å sideways from a site of Hf, with 5 Se at 2.63 (×3) and 2.65 (×2) Å and 4 Hf at 3.58 (×2) and 3.66 (×2) Å. A site of Se is empty, and around it Hf–Hf is 4.11 Å, against 3.75 Å in the perfect sheet. The two sites are 2.67 Å apart."}], "run_times": ["r²SCAN+rVV10 single point in our DFT code (36 atoms): 17 s on 4 vCPUs (AMD EPYC).", "r²SCAN+rVV10 rough relaxations of the search, up to eight in turn, in our DFT code, 22 runs (35 atoms): 77 to 1,655 s each on 4 vCPUs (AMD EPYC 9755).", "relaxations with a learned potential, and not DFT (35 atoms): 6 s on one shared H100.", "r²SCAN+rVV10 single point in our DFT code, 7 runs (107 to 108 atoms): 53 to 347 s each on 16 vCPUs (AMD EPYC, AMD EPYC 9755).", "r²SCAN+rVV10 relaxation in our DFT code, 10 runs (107 atoms): 231 to 710 s each on 16 vCPUs (AMD EPYC 9755).", "HSE06 single point in our DFT code (108 atoms): 14 s on one H200.", "HSE06 relaxation in our DFT code, 14 runs (107 atoms): 18 to 65 s each on one H100.", "HSE06 search for a lower electronic state in our DFT code, 6 runs (107 atoms): 50 to 91 s each on one H100.", "r²SCAN+rVV10 search for a lower electronic state in our DFT code, 6 runs (107 atoms): 510 to 1,842 s each on 16 vCPUs (AMD EPYC 9755, Intel Xeon 6975P-C).", "screened hybrid single point in our DFT code (108 atoms): 35 s on one H200.", "screened hybrid single point with a search for a lower electronic state in our DFT code, 5 runs (107 atoms): 69 to 161 s each on one H100.", "rev-vdW-DF2 single point in our DFT code (108 atoms): 38 s on 16 vCPUs (AMD EPYC).", "rev-vdW-DF2 relaxation with a search for a lower electronic state in our DFT code, 5 runs (107 atoms): 227 to 551 s each on 16 vCPUs (AMD EPYC 9755).", "r²SCAN+rVV10 spin–orbit single point in our DFT code (108 atoms): 21 s on one H100.", "r²SCAN+rVV10 spin–orbit single point with a search for a lower electronic state in our DFT code, 5 runs (107 atoms): 26 to 61 s each on one H100."]}